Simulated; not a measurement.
{"title": "Dissociative adsorption, on bare wurtzite ZnO(10-10): Ta(NMe₂)₅ dissociates at its bond to NMe₂", "sort": "dissociative adsorption", "process": "Steps of this sort occur in chemical vapour and atomic layer deposition. These molecules and this surface are one of many combinations that were calculated for comparison, and need not be a working process.", "equation": "Ta(NMe₂)₅ → Ta(NMe₂)₄* + NMe₂*", "notation": "A star marks what is bound to the surface. NMe₂ is dimethylamido.", "surface": "bare wurtzite ZnO(10-10)", "molecules": ["Ta(NMe₂)₅, pentakis(dimethylamido)tantalum (PDMAT)"], "series": [{"series": "on several surfaces: Ta(NMe₂)₅ dissociates at its bond to NMe₂", "what_changes": "the surface", "here": "bare wurtzite ZnO(10-10)"}], "method": {"slab": "The slab was cut from the bulk crystal, with 4 bilayers, of which the lowest 2 are held. Its back is bare and relaxed. The cell has r²SCAN+rVV10's own lattice constants. For this record DFT relaxed all but the 64 held atoms of the slab's 128 (Zn₆₄O₆₄), in a periodic cell of 12.90 by 10.39 Å at 90° (1.34 nm²) that is 27.5 Å high.", "dft": "Plane-wave PAW DFT in our DFT code, with a cutoff of 540 eV (around which the plane waves fade out), the Γ point alone, Gaussian smearing of 0.01 eV and a dipole correction. Each gas is one molecule in a box, at the same cutoff. Structures were converged on r²SCAN+rVV10's own forces, to 0.03 eV/Å unless a doubt says otherwise, by our optimiser, in which a learned potential only chooses the next point. Each energy is then a single point with a search for lower electronic states, magnetic ones included. The values in HSE06-D3(BJ), rev-vdW-DF2 and RPBE are such single points on r²SCAN+rVV10's structures, and not those methods' own minima or saddles. RPBE has no dispersion term, so can put a state that dispersion binds, as it does a large adsorbed molecule, far too high.", "search": "Paths were searched with the potential PET-MAD (PET-MAD-S 1.6, learned from r²SCAN without spin), with D3(BJ) added. From 8 choices of reacting atoms it relaxed 217 poses with the bonds half made, tried to climb from 33 of them to saddles, and drove the bonds from 52 other starts, and found 30 paths, repeats included. The choices were of these sorts: with the molecule's Ta brought to an O atom bonded to three Zn, and its N to a Zn atom bonded to three O, across the bond between those; with the molecule's Ta brought to an O atom bonded to three Zn, and its N to a Zn atom bonded to three O; with the molecule's Ta brought to an O atom bonded to four Zn, and its N to a Zn atom bonded to three O, across the bond between those. A second learned potential made 158 further searches for saddles and relaxed 200 poses of the adsorbed gas. 5 of the lowest paths were then tried in DFT. The record gives one that runs downhill from the gas if there is one, and otherwise the lowest, preferring those without side reactions. Each saddle has a negative curvature in DFT, and was followed down on both sides. A lower path, or another reaction altogether, may exist. Any barrier between the gas and the path's start wasn't searched for in DFT.", "zero_point_terms": "They are harmonic, from the vibrations of 16 atoms at and around the reacting bonds, with all the others held. Each is for r²SCAN+rVV10's own states, and needn't suit a method whose value is between others. None is given for a value whose free molecule isn't wholly among those atoms.", "warnings": "The optimiser's points go through the program's interface for dynamics, which can warn of a trajectory's energy whenever the search jumps to an unrelated structure. A real change of electronic state at a given structure shows against its single point, and is then listed as a doubt."}, "known_errors": ["This sort of step missed our check against measurements. Against 2 measured activation energies of water's and methanol's sticking on Si(001), with zero-point terms added, r²SCAN+rVV10 was off by 0.45 eV on average (123% of their mean size), and too low in each. On the same structures the error was 0.27 eV (74%) in HSE06-D3(BJ), 0.33 eV (92%) in rev-vdW-DF2, 0.15 eV (40%) in RPBE. An apparent activation energy of sticking is only a rough measure of the saddle's energy from the gas. No precursor was checked.", "In 97 random steps of this kind, searched with one potential, a second search with twice the tries found a path more than 0.1 eV lower, or one with no barrier, in 16, where barriers averaged 0.9 eV. Three slower ones hadn't ended, and neither search can find a mechanism that wasn't among its routes.", "On our structures, mostly of non-metals, VASP's single points repeated 133 of r²SCAN+rVV10's barriers to 0.008 eV on average (1% of their mean size), and 159 reaction energies to 0.012 eV (1%). A finer k-mesh moved such values by under 0.01 eV on average (under 1%), and by 0.17 eV at most.", "Energies are electronic ones, extrapolated to no smearing, with no zero-point, thermal or entropy terms and no spin–orbit coupling. They hold for this slab and coverage, and the slab's size wasn't varied for this case."], "doubts": ["Some of these results are doubtful; see the notes after them."], "reacting_bonds": {"site_and_mechanism": "with the molecule's Ta brought to an O atom bonded to three Zn, and its N to a Zn atom bonded to three O", "bonds_to_form": ["Ta129–O128", "N131–Zn114"], "bonds_to_break": ["Ta129–N131"]}, "outcome": "One saddle was found on the path.", "values": [{"quantity": "barrier"}, {"quantity": "saddle's energy from the gas", "definition": "The energy of the saddle less that of the reactants apart. It's negative where the saddle lies below the gas's level.", "eV": {"r²SCAN+rVV10": -1.89, "HSE06-D3(BJ)": -1.89, "rev-vdW-DF2": -1.36, "RPBE": 1.34}, "agreement": "The slab's 3 methods with dispersion agree on the sign, and span 0.53 eV, or 28% of r²SCAN+rVV10's value. RPBE, without dispersion, has the opposite sign to r²SCAN+rVV10."}, {"quantity": "reverse barrier"}, {"quantity": "largest rise"}, {"quantity": "adsorption energy", "definition": "The energy of the adsorbed complex less that of the reactants apart. It's negative where the gas binds, before it reacts. Only places near the reacting sites were searched.", "eV": {"r²SCAN+rVV10": -2.5, "HSE06-D3(BJ)": -2.4, "rev-vdW-DF2": -1.82, "RPBE": 1.14}, "agreement": "The slab's 3 methods with dispersion agree on the sign, and span 0.68 eV, or 27% of r²SCAN+rVV10's value. RPBE, without dispersion, has the opposite sign to r²SCAN+rVV10."}, {"quantity": "reaction energy", "definition": "The energy of the path's end less that of the reactants apart. It's negative where the step releases energy. The product is the minimum in which this path ends, and may not be the lowest.", "eV": {"r²SCAN+rVV10": -2.99, "HSE06-D3(BJ)": -3.01, "rev-vdW-DF2": -2.38, "RPBE": 0.35}, "agreement": "The slab's 3 methods with dispersion agree on the sign, and span 0.63 eV, or 21% of r²SCAN+rVV10's value. RPBE, without dispersion, has the opposite sign to r²SCAN+rVV10."}, {"quantity": "reaction energy to the lowest product found", "definition": "The same equation's energy, to the lowest product of a separate search over sites and conformers, which a learned potential proposed and DFT relaxed. No path to that product was calculated. This case's series take this value. Its route or site, before it relaxed: with the molecule's Ta brought to an O atom bonded to three Zn, and its N to a Zn atom bonded to three O. In it Zn114 is bonded to N131, O122, O106 and O108; O128 is bonded to Zn120, Ta129, Zn104 and Zn98; Ta129 is bonded to N140, N167, O128, O126, N149 and N158; N131 is bonded to C132, C130 and Zn114. It's the lower of the two in r²SCAN+rVV10, but in HSE06-D3(BJ) the product of the plain reaction energy lies lower.", "eV": {"r²SCAN+rVV10": -3.05, "HSE06-D3(BJ)": -2.96, "rev-vdW-DF2": -2.52, "RPBE": 0.24}, "agreement": "The slab's 3 methods with dispersion agree on the sign, and span 0.53 eV, or 17% of r²SCAN+rVV10's value. RPBE, without dispersion, has the opposite sign to r²SCAN+rVV10."}], "notes": ["No rate is given, since the barrier or the vibrations that were calculated don't support one."], "states": {"about": "All of these are r²SCAN+rVV10's, unless a key names another method. An atom's number is its place in the cell, and a bonded neighbour is any atom within about 1.3 times the sum of the covalent radii, which at a saddle can be a mere contact. Energies count from the surface before the step, with any arriving gas far away. An imaginary wavenumber is from DFT's curvature along a direction that the optimiser's model gave, so its size is a lower limit. A slab's gap and edges are those of the whole thin slab at its k-points, surface states and underside included, so they aren't the material's own. Where a molecule has no bound empty level, its LUMO is a state of its box. The dipole is the whole cell's, and is positive where its positive end is on top.", "in_order": [{"state": "the surface before the step", "is": "a minimum", "bonded_neighbours_Å": {"Zn114": "O122 1.84, O106 1.91, O108 1.91", "O128": "Zn120 1.84, Zn98 1.91, Zn104 1.91"}, "bader_charges_e": {"Zn114": 1.25, "O128": -1.24}, "gap_eV": {"r²SCAN+rVV10": 1.26, "HSE06-D3(BJ)": 2.55}, "band_edges_from_the_vacuum_eV": {"r²SCAN+rVV10": {"highest_filled": -5.89, "lowest_empty": -4.63}, "HSE06-D3(BJ)": {"highest_filled": -6.7, "lowest_empty": -4.15}}, "dipole_e_Å": -0.01}, {"state": "the arriving gas", "is": "a molecule of TaC₁₀H₃₀N₅", "lengths_Å": {"Ta129–N131": 2.03}, "bonded_neighbours_Å": {"Ta129": "N158 1.98, N167 2.03, N131 2.03, N140 2.04, N149 2.04", "N131": "C132 1.44, C130 1.45, Ta129 2.03"}, "bader_charges_e": {"Ta129": 2.64, "N131": -1.22}, "homo_lumo_gap_eV": {"r²SCAN+rVV10": 3.62, "HSE06-D3(BJ)": 4.46}}, {"state": "the adsorbed complex", "is": "a minimum off the path, the lowest that was found with the gas whole, which may lie at another site", "energy_eV": -2.5, "lengths_Å": {"Ta129–N131": 2.29, "Ta129–O128": 2.12, "N131–Zn120": 2.04}, "bonded_neighbours_Å": {"Zn120": "O106 1.96, O112 1.96, O128 2.07, N131 2.04", "O128": "Zn98 2.03, Zn104 2.04, Zn120 2.07, Ta129 2.12", "Ta129": "N158 2.05, N149 2.05, N140 2.06, N167 2.26, N131 2.29, O128 2.12", "N131": "C132 1.48, C130 1.48, Zn120 2.04, Ta129 2.29"}, "bader_charges_e": {"Zn120": 1.25, "O128": -1.31, "Ta129": 2.73, "N131": -1.21, "sum over the atoms from the gas": 0.17}, "gap_eV": {"r²SCAN+rVV10": 1.32, "HSE06-D3(BJ)": 2.35}, "dipole_e_Å": 0.86, "other_bonds_since_the_reactants": "Zn119–N167 and Zn120–N131 formed"}, {"state": "the path's start", "is": "a minimum", "energy_eV": -2.14, "lengths_Å": {"Ta129–O128": 2.11, "N131–Zn114": 2.02, "Ta129–N131": 2.4}, "other_bonds_since_the_reactants": "Zn120–N149 formed"}, {"state": "the saddle", "is": "a saddle", "energy_eV": -1.89, "lengths_Å": {"Ta129–O128": 2.06, "N131–Zn114": 1.95, "Ta129–N131": 3.11}, "angles_deg": {"N131–Ta129–O128": 91, "Ta129–N131–Zn114": 101}, "imaginary_wavenumber_per_cm": 52, "bonded_neighbours_Å": {"Zn114": "O122 1.92, O106 2.02, O108 2.03, N131 1.95", "O128": "Zn98 2.03, Zn104 2.07, Zn120 2.12, Ta129 2.06", "Ta129": "N167 1.95, N158 2.01, N140 2.03, N149 2.35, O128 2.06", "N131": "C132 1.46, C130 1.47, Zn114 1.95"}, "bader_charges_e": {"Zn114": 1.25, "O128": -1.31, "Ta129": 2.68, "N131": -1.16, "sum over the atoms from the gas": 0.19}, "gap_eV": {"r²SCAN+rVV10": 0.77, "HSE06-D3(BJ)": 1.72}, "dipole_e_Å": 0.88, "other_bonds_since_the_reactants": "Zn120–N149 formed"}, {"state": "the path's end", "is": "a minimum", "energy_eV": -2.99, "lengths_Å": {"Ta129–O128": 1.89, "N131–Zn114": 1.94, "Ta129–N131": 5.07}, "bonded_neighbours_Å": {"Zn114": "N131 1.94, O122 1.96, O106 2.01, O108 2.05", "O128": "Ta129 1.89, Zn104 2.11, Zn98 2.12, Zn120 2.27", "Ta129": "O128 1.89, N158 1.95, N167 1.95, N140 2.22, N149 2.24", "N131": "C132 1.42, C130 1.44, Zn114 1.94"}, "bader_charges_e": {"Zn114": 1.25, "O128": -1.25, "Ta129": 2.69, "N131": -1.17, "sum over the atoms from the gas": 0.18}, "gap_eV": {"r²SCAN+rVV10": 0.29, "HSE06-D3(BJ)": 1.21}, "dipole_e_Å": 1.21, "other_bonds_since_the_reactants": "Zn119–N140 and Zn120–N149 formed, and Zn120–O128 parted"}]}, "structures": {"about": "Positions in Å of the reacting groups and the atoms that hold them, with the vacuum along +z. The slab is periodic in its plane, so two bonded atoms may be printed a cell apart. The minima and saddles are r²SCAN+rVV10's.", "the path's start": "Zn98 -0.07 10.32 14.42; Zn104 -3.08 10.30 14.55; O106 -0.09 7.18 14.40; O108 3.10 7.17 14.44; Zn114 1.49 7.98 15.32; Zn119 -1.60 13.25 14.92; Zn120 -1.66 7.56 15.46; O122 1.64 9.85 15.03; O128 -1.48 9.64 15.71; Ta129 -0.96 9.42 17.75; C130 0.88 6.66 17.69; N131 0.97 8.07 17.27; C132 2.18 8.58 17.94; H133 0.65 6.58 18.76; H134 0.13 6.12 17.12; H135 1.83 6.15 17.52; H136 2.44 9.58 17.60; H137 3.04 7.93 17.72; H138 2.06 8.59 19.03; C139 -0.35 12.16 18.96; N140 0.08 11.15 18.00; C141 1.31 11.65 17.40; H142 0.47 12.42 19.64; H143 -1.19 11.82 19.56; H144 -0.63 13.09 18.44; H145 1.62 11.03 16.56; H146 2.13 11.71 18.14; H147 1.14 12.70 17.09; C148 -3.67 7.80 17.40; N149 -2.23 7.49 17.42; C150 -2.17 6.13 18.01; H151 -3.88 8.77 16.94; H152 -4.08 7.84 18.42; H153 -4.24 6.99 16.89; H154 -2.98 6.00 18.73; H155 -1.24 5.95 18.54; H156 -2.28 5.36 17.24; C157 -1.48 7.86 20.45; N158 -0.73 8.83 19.68; C159 0.21 9.48 20.60; H160 -1.82 8.31 21.40; H161 -0.86 6.99 20.72; H162 -2.35 7.50 19.92; H163 0.81 8.72 21.12; H164 0.88 10.15 20.08; H165 -0.34 10.04 21.37; C166 -3.44 10.36 19.44; N167 -2.61 10.45 18.26; C168 -3.07 11.57 17.45; H169 -3.17 9.51 20.05; H170 -3.36 11.27 20.05; H171 -4.50 10.26 19.16; H172 -4.00 11.32 16.92; H173 -3.25 12.45 18.08; H174 -2.31 11.83 16.71", "the saddle": "Zn98 -0.04 10.32 14.41; Zn104 -3.13 10.32 14.50; O106 -0.07 7.20 14.43; O108 3.13 7.17 14.41; Zn114 1.54 7.91 15.43; Zn119 -1.57 13.23 14.94; Zn120 -1.63 7.63 15.47; O122 1.60 9.81 15.16; O128 -1.52 9.74 15.67; Ta129 -1.15 9.74 17.70; C130 1.43 6.38 17.77; N131 1.23 7.78 17.35; C132 2.23 8.57 18.07; H133 1.24 6.23 18.84; H134 0.81 5.69 17.19; H135 2.47 6.07 17.59; H136 2.27 9.59 17.69; H137 3.25 8.15 17.95; H138 2.03 8.60 19.15; C139 -0.80 12.80 18.33; N140 -0.27 11.57 17.74; C141 1.13 11.82 17.40; H142 -0.13 13.16 19.12; H143 -1.78 12.65 18.75; H144 -0.85 13.60 17.58; H145 1.51 11.09 16.68; H146 1.76 11.81 18.30; H147 1.23 12.86 17.00; C148 -3.66 7.80 17.47; N149 -2.20 7.65 17.40; C150 -1.94 6.34 18.03; H151 -4.00 8.73 17.02; H152 -4.00 7.78 18.52; H153 -4.16 6.94 16.99; H154 -2.28 6.33 19.07; H155 -0.89 6.09 17.99; H156 -2.48 5.56 17.49; C157 -0.38 8.01 20.22; N158 -0.58 9.28 19.57; C159 -0.29 10.33 20.55; H160 -1.17 7.81 20.96; H161 0.57 8.00 20.77; H162 -0.35 7.20 19.51; H163 0.78 10.35 20.78; H164 -0.59 11.31 20.20; H165 -0.82 10.12 21.48; C166 -3.46 10.29 19.64; N167 -2.82 10.52 18.36; C168 -3.62 11.44 17.56; H169 -2.95 9.50 20.19; H170 -3.45 11.20 20.24; H171 -4.51 10.00 19.49; H172 -4.52 10.96 17.18; H173 -3.90 12.31 18.17; H174 -3.05 11.81 16.71", "the path's end": "Zn98 0.13 10.36 14.40; Zn104 -3.27 10.43 14.34; O106 -0.02 7.20 14.49; O108 3.22 7.15 14.33; Zn114 1.64 7.69 15.53; Zn119 -1.63 13.05 15.32; Zn120 -1.62 7.69 15.39; O122 1.59 9.64 15.33; O128 -1.61 9.96 15.54; Ta129 -1.87 10.10 17.41; C130 2.19 5.80 17.84; N131 2.24 7.14 17.28; C132 3.49 7.75 17.57; H133 2.32 5.84 18.93; H134 1.23 5.33 17.62; H135 2.97 5.13 17.44; H136 3.51 8.81 17.31; H137 4.39 7.26 17.01; H138 3.80 7.64 18.62; C139 -2.26 13.19 18.10; N140 -1.48 12.28 17.23; C141 -0.06 12.59 17.49; H142 -2.14 12.93 19.16; H143 -3.32 13.15 17.85; H144 -1.93 14.22 17.95; H145 0.60 11.90 16.94; H146 0.18 12.48 18.56; H147 0.19 13.62 17.19; C148 -3.44 7.27 17.54; N149 -2.10 7.87 17.36; C150 -1.13 7.04 18.09; H151 -4.21 7.94 17.16; H152 -3.65 7.11 18.60; H153 -3.52 6.29 17.04; H154 -1.32 7.07 19.18; H155 -0.10 7.37 17.91; H156 -1.20 6.00 17.76; C157 0.95 9.74 18.43; N158 -0.45 9.97 18.73; C159 -0.67 10.12 20.16; H160 1.29 8.78 18.83; H161 1.56 10.54 18.86; H162 1.14 9.72 17.35; H163 0.05 10.83 20.57; H164 -1.66 10.49 20.39; H165 -0.52 9.16 20.68; C166 -3.93 9.76 19.48; N167 -3.63 10.40 18.20; C168 -4.78 11.14 17.72; H169 -3.13 9.06 19.77; H170 -4.06 10.50 20.27; H171 -4.85 9.18 19.39; H172 -5.62 10.46 17.51; H173 -5.09 11.88 18.46; H174 -4.54 11.64 16.78"}, "notes_on_the_results": {"doubts": ["The single point of the lowest product has a force of 0.15 eV/Å, where the run that made its structure had 0.01.", "In the saddle the molecule comes within 2.9 Å of its periodic image, so the values are those of a crowded layer."]}, "run_times": ["search for the step's paths with the learned potential PET-MAD and D3(BJ) (174 atoms): 15,441 s on 16 vCPUs (AMD EPYC).", "first guesses at the step's saddles with the learned potential PET-MAD and D3(BJ) (174 atoms): 905 s on 16 vCPUs (AMD EPYC).", "searches for saddles and their ends with a learned potential, and not DFT, 3 runs (174 atoms): 29 to 464 s each on one shared H100.", "turning groups about their bonds, with no energies: 4 s on 4 vCPUs (AMD EPYC).", "relaxations with a learned potential, and not DFT, 2 runs (174 atoms): 56 to 85 s each on one shared H100.", "checks of the proposed structures with the learned potential PET-MAD and D3(BJ), 2 runs (174 atoms): 22 to 477 s each on 8 vCPUs (Intel Xeon).", "r²SCAN+rVV10 relaxation in our DFT code, with the learned potential PET-MAD choosing the steps, 9 runs (128 to 174 atoms): 35 to 195 s each on 16 vCPUs (AMD EPYC, Intel Xeon).", "r²SCAN+rVV10 single point in our DFT code, with a search for lower electronic states, 12 runs (128 to 174 atoms): 58 to 448 s each on 16 vCPUs (AMD EPYC, AMD EPYC 9755, Intel Xeon, Intel Xeon 6975P-C).", "r²SCAN+rVV10 relaxation of a molecule in our DFT code, with the learned potential PET-MAD choosing the steps (46 atoms): 52 s on 16 vCPUs (AMD EPYC).", "r²SCAN+rVV10 single point of a molecule in our DFT code, with a search for lower electronic states (46 atoms): 48 s on 16 vCPUs (AMD EPYC).", "r²SCAN+rVV10 search for saddles and their ends in our DFT code, with the learned potential PET-MAD choosing the steps (174 atoms): 3,011 s on 16 vCPUs (AMD EPYC).", "search for the lowest product with the learned potential PET-MAD and D3(BJ) (174 atoms): 931 s on 16 vCPUs (AMD EPYC).", "rev-vdW-DF2 single point in our DFT code, with a search for lower electronic states, 2 runs (128 to 174 atoms): 68 to 285 s each on 16 vCPUs (AMD EPYC).", "RPBE single point in our DFT code, with a search for lower electronic states, 2 runs (128 to 174 atoms): 93 to 127 s each on 16 vCPUs (AMD EPYC, Intel Xeon).", "HSE06-D3(BJ) single point in our DFT code, with a search for lower electronic states (174 atoms): 25 s on one H100.", "rev-vdW-DF2 single point of a molecule in our DFT code, with a search for lower electronic states (46 atoms): 31 s on 16 vCPUs (AMD EPYC).", "RPBE single point of a molecule in our DFT code, with a search for lower electronic states (46 atoms): 21 s on 16 vCPUs (AMD EPYC).", "HSE06-D3(BJ) single point of a molecule in our DFT code, with a search for lower electronic states (46 atoms): 11 s on one H200.", "HSE06-D3(BJ) single point in our DFT code, with a search for lower electronic states (128 atoms): 14 s on one H200.", "rev-vdW-DF2 single points on 3 structures in our DFT code, with a search for lower electronic states (174 atoms): 332 s on 16 vCPUs (AMD EPYC).", "RPBE single points on 3 structures in our DFT code, with a search for lower electronic states (174 atoms): 168 s on 16 vCPUs (AMD EPYC).", "HSE06-D3(BJ) single points on 3 structures in our DFT code, with a search for lower electronic states (174 atoms): 92 s on one H100.", "r²SCAN+rVV10 force constants by finite differences in our DFT code, 5 runs (46 to 174 atoms): 565 to 3,449 s each on 16 vCPUs (AMD EPYC, Intel Xeon)."]}